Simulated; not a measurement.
{"formula": "TaCoGe", "space_group": "Pnma", "property": "surface energy and work function", "of": {"face": "(0 0 1)", "termination": "Co, with Ge at 0.39 Å beneath it as cut"}, "method": {"name": "r²SCAN on a slab", "program": "dft", "known_error": "In our r²SCAN tests, work functions were 0.2 eV too low on average and up to 0.7 (37 faces of 16 crystals), and five elements' mean surface energies within 21% of measurement; compounds' are untested."}, "notes": ["The slab has no spin, so any moment that Co would take up at the face is left out.", "The surface stress is rough: in our test on one face of a metal, it went from 0.8 to 1.9 N/m with the mesh and the thickness.", "The slab is bare and stoichiometric. A learned potential (PET-OMat) chose its cut and starting positions, from which r²SCAN relaxed it. A reconstruction may have been missed, and no other thickness was tried.", "The values leave out spin–orbit coupling.", "The remaining notes are on the crystal's structure and ground state.", "A real form can lie above another if it is made at high pressure or temperature. DFT can also misrank two forms, as r²SCAN puts rutile above anatase, and hcp Co above bcc.", "r²SCAN puts the magnetic metals Cr, Fe and Co too low in energy beside many of their compounds, so one that has been made can seem unstable, most of all where that element is among its competing phases."], "values": {"surface_energy_J_per_m2": 2.61, "work_function_eV": 4.54, "tensile_surface_stress_averaged_over_directions_N_per_m": 3.4, "outer_atoms_move_out_from_slab_middle_A": {"Co": -0.23}}, "structure": {"cell": {"a": 6.278, "b": 3.718, "c": 7.081}, "sites": [["Ta", "4c", 0.0205, 0.25, 0.1832], ["Co", "4c", 0.1394, 0.25, 0.5634], ["Ge", "4c", 0.2695, 0.25, 0.8819]], "relaxed_in": "r²SCAN", "starting_structure": "a calculated one from the Materials Project", "slab": {"atoms": 24, "thickness_A": 14.2, "surface_cell": {"a": 3.72, "b": 6.28, "gamma": 90.0}}}, "ground_state": {"method": "r²SCAN", "program": "dft", "energy_above_hull_meV_per_atom": 111, "magnetic_order": "none"}, "notes_on_the_results": {"notes": ["The cut breaks 17.1 Co–Ge (2.33 Å), 17.1 Ta–Co (2.79 to 2.96 Å), 8.6 Co–Co (2.71 Å), 8.6 Ta–Ge (2.65 Å) and 8.6 Ta–Ta (3.20 Å) bonds per nm², for the two new faces together.", "The remaining notes are on the crystal's structure and ground state.", "The crystal lies 111 meV per atom above another structure of this formula, one from Alexandria in space group F-43m."]}, "run_times": {"this_property": ["The learned potential PET-OMat, first guess at the structure, which DFT may not use (12 atoms): 11 s on 4 vCPUs (AMD EPYC).", "The learned potential PET-OMat, screening and relaxations of candidate slabs, 3 runs (at most 112 atoms): from 50 s (1 face) to 3.8 min (13 faces) on 16 vCPUs, summing to 6.0 min.", "r²SCAN relaxation in a fixed cell, 3 runs (cell with vacuum): from 38 s (24 atoms, 60 k-points, 5 steps) to 1.9 min (48 atoms, 30 k-points, 6 steps) on 16 vCPUs (AMD EPYC), summing to 4.2 min.", "r²SCAN single point, 6 runs: from 21 s (12 atoms, 1,350 k-points) to 2.2 min (48 atoms, 64 k-points, cell with vacuum) on 16 vCPUs (AMD EPYC), summing to 6.2 min.", "Together these used 4.4 vCPU-hours.", "These runs were for 3 cuts of its faces together."]}}